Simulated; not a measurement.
{"formula": "C4H9NO3", "space_group": "P2_12_12_1", "property": "orbital make-up of the electronic states", "method": {"name": "r²SCAN+rVV10, with Löwdin's projections of the states", "program": "our DFT code", "known_error": "In our tests on 61 crystals, our DFT code and VASP agreed within 0.05 eV on a centre and 1 point on a share nine times in ten, but another choice of orbitals often changes a share by 10 to 60% of itself, and typically moves a centre by 0.1 eV, or by 0.3 for an early metal's d and 0.7 for a metal's p."}, "notes": ["Our DFT code projects the states on free atoms' orbitals, made orthogonal by Löwdin's method, and our own script averages over energy, so counts and shares are approximate.", "A shell's centre is the mean energy of the middle 80% of its filled states, over all its element's atoms, and its marks are the means around their 10% and 90% points. Its count includes its share of the bonds, so a formally empty shell has one too.", "What a shell has below the lowest energy that is counted, as in the 2s bands of N, O and F, is left out, so its count can be short.", "Energies are from the valence-band top, and states are counted down to −12 eV. A shell may have gaps between its marks, so its centre is a mean and needn't be a level. Weight in a distant band can pull a mark far out, and the centre too.", "The shares of the highest filled and the lowest empty state are means over any states that are degenerate with them. Those within 0.3 eV can differ, since a flatter band nearby can outweigh that state.", "The rest of the states lies in shells that aren't named, such as most elements' outer s, or in no orbital, as between the atoms.", "The remaining notes are on the crystal's structure and ground state.", "In a crystal of molecules, the gap in r²SCAN+rVV10 was typically 35 to 45% narrower than by G₀W₀ in our tests."], "structure": {"cell": {"a": 5.068, "b": 7.479, "c": 13.552}, "sites": [["C", "4a", 0.0567, 0.0792, 0.2492], ["C", "4a", 0.0795, 0.4174, 0.4548], ["C", "4a", 0.1497, 0.1532, 0.1499], ["C", "4a", 0.1786, 0.0084, 0.0709], ["H", "4a", 0.0398, 0.3264, 0.7964], ["H", "4a", 0.0085, 0.2514, 0.1232], ["H", "4a", 0.0089, 0.73, 0.5936], ["H", "4a", 0.0474, 0.3297, 0.5181], ["H", "4a", 0.128, 0.6296, 0.6936], ["H", "4a", 0.154, 0.3369, 0.3938], ["H", "4a", 0.1773, 0.091, 0.5973], ["H", "4a", 0.2285, 0.5163, 0.4754], ["H", "4a", 0.2033, 0.9791, 0.4293], ["O", "4a", 0.1876, 0.5553, 0.2411], ["O", "4a", 0.2171, 0.8995, 0.4877], ["O", "4a", 0.2321, 0.0466, 0.3118], ["N", "4a", 0.0937, 0.7532, 0.6614]], "relaxed_in": "r²SCAN+rVV10", "starting_structure": "a measured one from the Crystallography Open Database"}, "values": {"filled_shells": {"C 2p": {"electrons_per_atom": 2.5, "centre_eV": -4.68, "lower_mark_eV": -8.3, "upper_mark_eV": -1.8}, "H 1s": {"electrons_per_atom": 0.6, "centre_eV": -5.25, "lower_mark_eV": -8.9, "upper_mark_eV": -2.0}, "O 2p": {"electrons_per_atom": 4.7, "centre_eV": -2.68, "lower_mark_eV": -7.1, "upper_mark_eV": -0.3}, "N 2p": {"electrons_per_atom": 3.9, "centre_eV": -6.83, "lower_mark_eV": -8.7, "upper_mark_eV": -3.6}}, "shares_within_0.3_eV_of_the_valence_band_top_percent": {"O 2p": 85, "C 2p": 9, "N 2p": 2, "H 1s": 2, "the rest": 2}, "shares_within_0.3_eV_of_the_conduction_band_bottom_percent": {"C 2p": 49, "O 2p": 33, "H 1s": 5, "N 2p": 1, "the rest": 11}, "shares_of_the_highest_filled_state_percent": {"O 2p": 83, "C 2p": 14, "H 1s": 1, "the rest": 2}, "shares_of_the_lowest_empty_state_percent": {"C 2p": 48, "O 2p": 34, "H 1s": 6, "N 2p": 1, "the rest": 11}}, "ground_state": {"method": "r²SCAN+rVV10", "program": "our DFT code", "energy_above_hull_meV_per_atom": 108, "magnetic_order": "none"}, "run_times": {"this_property": ["Our DFT code, r²SCAN+rVV10 single point with density of states (68 atoms, 60 k-points, 352-point k-mesh for the density of states): 5.6 min on 16 vCPUs (Intel Xeon)."]}}